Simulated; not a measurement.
{"formula": "SrScIn4O8", "space_group": "R3m", "property": "optical response and colour of a metal", "method": {"name": "r²SCAN", "program": "dft", "known_error": "In our tests on 21 metals, its reflectance near 633 nm missed the measured one by 4 percentage points in the median, but by 19 to 28 in copper, TiN and AuAl₂, and in an earlier test by 38 in VN."}, "notes": ["The spectrum is that of independent particles, without local fields or spin–orbit coupling. The free electrons' damping isn't calculated, but taken as 0.1 eV. The transitions between bands are smeared by 0.1 eV, and their lifetimes, which would smooth peaks and dips, are left out.", "A reflectance is a flat surface's at normal incidence, and the colour is that of its mirror reflection in daylight. They and ε are means over polarisations. The film is free-standing and has that mean ε, and the sunlight is AM1.5G. The sphere is far smaller than the wavelength, and a value for a range is a mean over photon energy. The dip is the lowest clear local minimum from 390 to 750 nm, and its place is only rough.", "The lowest plasmon is taken as the first energy at which ε₁ rises through zero with an ε₂ under 2, or under 5 if that zero is sharp. The strongest peak of energy loss can lie far higher."], "structure": {"cell": {"a": 6.628, "c": 16.028}, "sites": [["Sr", "3a", 0, 0, 0], ["Sc", "3a", 0, 0, 0.3729], ["In", "3a", 0, 0, 0.752], ["In", "9b", 0.1655, 0.8345, 0.2101], ["O", "3a", 0, 0, 0.1453], ["O", "3a", 0, 0, 0.6145], ["O", "9b", 0.1504, 0.8496, 0.4628], ["O", "9b", 0.1937, 0.8063, 0.9575]], "relaxed_in": "r²SCAN", "starting_structure": "a calculated one from the Alexandria database"}, "values": {"unscreened_plasma_energy_of_free_electrons_eV": 2.26, "polarisation_of_plasmon_and_onset": "none, as they are those of the mean ε", "lowest_plasmon_eV": 0.94, "interband_onset_eV": 1.16, "width_of_clear_window_above_plasmon_eV": 0.22, "reflectance_percent": {"450 nm": 11, "550 nm": 7, "633 nm": 4, "650 nm": 4}, "permittivity_at_633_nm": {"ε1": 1.8, "ε2": 0.69}, "dip_in_reflectance": {"wavelength_nm": 630, "reflectance_percent": 4}, "interband_ε2": {"0.5 eV": 0.0, "0.75 eV": 0.0, "1 eV": 0.0, "1.25 eV": 3.0, "1.5 eV": 3.4, "2 eV": 0.53, "3 eV": 0.89, "5 eV": 2.7}, "colour_CIELAB": {"L*": 31, "a*": -4, "b*": -14, "C*": 14}, "sunlight_absorbed_by_an_opaque_piece_percent": 82, "daylight_through_a_10_nm_film_percent": 94, "width_of_hyperbolic_range_eV": 0.0, "absorption_of_a_small_sphere_in_water_um2_per_um3": {"400 to 700 nm": 4.5, "700 to 1350 nm": 9.6}, "mean_interband_ε2_from_800_to_2500_nm": 1.2}, "ground_state": {"method": "r²SCAN", "program": "dft", "energy_above_hull_meV_per_atom": 116, "magnetic_order": "none"}, "notes_on_the_results": {"notes": ["The free electrons' plasma energy is 2.26 eV (2.2 across c and 2.3 along c). With the transitions between bands, the lowest plasmon lies at 0.94 eV, where the mean ε₁ rises through zero and ε₂, with the free electrons' part, is 0.61. By axis, the lowest plasmons are: 0.95 eV across c and 0.93 eV along c.", "Up to 8 eV, the mean ε₂ of the transitions between bands has 6 peaks, of which the lowest in energy and the most prominent are 3.8 at 1.4 eV, 3.0 at 5.1 eV, 4.5 at 6.8 eV and 4.4 at 7.5 eV. It first reaches 1 at 1.16 eV. It stays under 1 from the plasmon up to 1.16 eV, which is a clear window of 0.22 eV.", "Between 0.5 and 5 eV, a small sphere of it in water absorbs with its most prominent peak at 0.76 eV, where its cross-section for each volume is 70 μm² per μm³ and ε is −3.4 + 1.1i. The sphere's plasmon needs ε₁ near −3.5 and a small ε₂.", "The remaining notes are on the crystal's structure and ground state.", "The ground state's Fermi level lies about 2.0 eV above a gap of about 1.4 eV, with 1 electron between them for every 14 atoms, and about 0.5 eV below a gap of about 0.7 eV, with 1 hole between them for every 14 atoms."]}, "run_times": {"this_property": ["r²SCAN single point with independent-particle optics (14 atoms, 7×7×7 k-mesh, 134 bands, k·p interpolation between the k-points): 86 s on 4 vCPUs (AMD EPYC)."]}}